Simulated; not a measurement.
{"formula": "Sr2ZrRh4Sb3", "space_group": "P-4m2", "property": "electric field gradients and quadrupole couplings", "method": {"name": "r²SCAN", "program": "dft", "known_error": "In our tests on 74 crystals, 83 quadrupole couplings of various elements lay typically 10% from the measured ones, and within 25% four times in five, though small ones can be far off."}, "notes": ["The gradients are for atoms at rest. Vzz is the tensor's principal value of largest size. A coupling is the size of eQVzz/h, for the isotope's tabulated quadrupole moment Q (Stone, IAEA, INDC(NDS)-0833, 2021). A site's number counts its element's sites in the structure's order.", "Spin–orbit coupling is left out, which can move the gradients at and beside Sb. In our tests it moved some heavy elements' by next to nothing, and Bi's in Bi₂Se₃ by over half."], "caution": "Some of these results are doubtful; see the notes after them.", "structure": {"cell": {"a": 4.4, "c": 11.299}, "sites": [["Sr", "2g", 0, 0.5, 0.2586], ["Zr", "1a", 0, 0, 0], ["Rh", "1c", 0.5, 0.5, 0.5], ["Rh", "1d", 0, 0, 0.5], ["Rh", "2g", 0, 0.5, 0.8636], ["Sb", "1b", 0.5, 0.5, 0], ["Sb", "2g", 0, 0.5, 0.63]], "relaxed_in": "r²SCAN", "starting_structure": "a calculated one from the Alexandria database"}, "values": {"sites": {"Sr": {"Vzz_1e21_V_per_m2": 1.76, "asymmetry": 0.57, "isotope": "87Sr", "quadrupole_coupling_size_MHz": 13.0, "highest_NQR_line_MHz": 2.11}, "Zr": {"Vzz_1e21_V_per_m2": 6.99, "asymmetry": 0.0, "isotope": "91Zr", "quadrupole_coupling_size_MHz": 29.8, "highest_NQR_line_MHz": 8.93}, "Rh1": {"Vzz_1e21_V_per_m2": -2.8, "asymmetry": 0.0}, "Rh2": {"Vzz_1e21_V_per_m2": -0.61, "asymmetry": 0.0}, "Rh3": {"Vzz_1e21_V_per_m2": 16.0, "asymmetry": 0.43}, "Sb1": {"Vzz_1e21_V_per_m2": 5.7, "asymmetry": 0.0, "Vzz_axis": "along c", "isotope": "121Sb", "quadrupole_coupling_size_MHz": 74.9, "highest_NQR_line_MHz": 22.5}, "Sb2": {"Vzz_1e21_V_per_m2": -7.33, "asymmetry": 0.51, "Vzz_axis": "along c (towards a neighbouring Rh)", "isotope": "121Sb", "quadrupole_coupling_size_MHz": 96.3, "highest_NQR_line_MHz": 27.6}}}, "ground_state": {"method": "r²SCAN", "program": "dft", "energy_above_hull_meV_per_atom": 91, "magnetic_order": "none"}, "notes_on_the_results": {"notes": ["By Löwdin's projections, Sb1's p orbital along the axis of Vzz holds 1.18 electrons, and the two across it 1.21 each on average; Sb2's p orbital along the axis of Vzz holds 1.16 electrons, and the two across it 1.13 each on average. These counts move charge from anions to cations, so they compare only between sites with like neighbours, and to about 0.03 electron. In our tests an imbalance of under 0.2 electron followed the gradient poorly.", "At Sr, Zr, Rh1, Rh2 and Rh3, a coarser mesh of k-points may change the gradient by up to a quarter, or by 0.04 × 10²¹ V/m² where it is small."]}, "run_times": {"this_property": ["r²SCAN single point with electric field gradients (10 atoms, 1,690 k-points): 38 s on 16 vCPUs (Intel Xeon).", "r²SCAN single point with electric field gradients (10 atoms, 800 k-points): 37 s on 4 vCPUs (AMD EPYC).", "r²SCAN single point (10 atoms, 384 k-points): 27 s on 4 vCPUs (AMD EPYC).", "Together these used 14 vCPU-minutes."]}}